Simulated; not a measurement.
{"formula": "Eu2Re2O7", "space_group": "Ima2", "property": "orbital make-up of the electronic states", "method": {"name": "r²SCAN, with Löwdin's projections of the states", "program": "our DFT code", "known_error": "In our tests on 61 crystals, our DFT code and VASP agreed within 0.05 eV on a centre and 1 point on a share nine times in ten, but another choice of orbitals often changes a share by 10 to 60% of itself, and typically moves a centre by 0.1 eV, or by 0.3 for an early metal's d and 0.7 for a metal's p."}, "notes": ["Our DFT code projects the states on free atoms' orbitals, made orthogonal by Löwdin's method, and our own script averages over energy, so counts and shares are approximate.", "A shell's centre is the mean energy of the middle 80% of its filled states, over all its element's atoms, and its marks are the means around their 10% and 90% points. Its count includes its share of the bonds, so a formally empty shell has one too.", "What a shell has below the lowest energy that is counted, as in the 2s bands of N, O and F, is left out, so its count can be short.", "Energies are from the Fermi level, and states are counted down to −12 eV. A shell may have gaps between its marks, so its centre is a mean and needn't be a level. Weight in a distant band can pull a mark far out, and the centre too.", "Densities of states are of both spins, and are converged to about 5%, except beside narrow peaks and in dips. Those at the Fermi level are averaged over about 0.1 eV, so beside a steep edge they take in its tail.", "The rest of the states lies in shells that aren't named, such as most elements' outer s, or in no orbital, as between the atoms. Most metals' empty p shells aren't projected on, so their neighbours' counts and shares take in part of that weight.", "The d shell of Eu is wide enough to take in part of the neighbours' states, so its weight in the filled states and at the Fermi level can be too high.", "These states are calculated without spin–orbit coupling, which would split Eu 4f and Re 5d.", "The remaining notes are on the crystal's structure and ground state.", "r²SCAN can make the volume of a compound of divalent Eu 5% too small.", "The magnetic orders were compared without spin–orbit coupling, which is strong on Re, and can change which is lowest.", "r²SCAN can give a metal moments that are too large, or that the real one lacks, and can choose the wrong order."], "caution": "The crystal's structure or ground state is in some doubt; see the notes after the results.", "values": {"filled_shells": {"Eu 5d": {"electrons_per_atom": 0.9, "centre_eV": -5.22, "lower_mark_eV": -7.3, "upper_mark_eV": -2.6}, "Eu 4f": {"electrons_per_atom": 6.6, "centre_eV": -0.65, "lower_mark_eV": -1.2, "upper_mark_eV": -0.3}, "Re 5d": {"electrons_per_atom": 4.4, "centre_eV": -4.48, "lower_mark_eV": -8.0, "upper_mark_eV": -0.5}, "O 2p": {"electrons_per_atom": 4.9, "centre_eV": -5.1, "lower_mark_eV": -7.6, "upper_mark_eV": -3.1}}, "states_at_the_fermi_level_per_eV_per_atom": 0.75, "mean_states_per_eV_per_atom_in_ranges_from_the_fermi_level": {"−1.5 to 0 eV": 1.09, "−0.3 to 0 eV": 0.48, "0 to 0.3 eV": 0.49, "0 to 1.5 eV": 0.33}, "shares_at_the_fermi_level_percent": {"Eu 4f": 84, "O 2p": 7, "Re 5d": 7, "Eu 5d": 1, "the rest": 1}, "states_at_the_fermi_level_per_eV_per_atom_of_its_element": {"Eu 5d": 0.041, "Eu 4f": 3.44, "Re 5d": 0.29, "O 2p": 0.083}}, "structure": {"cell": {"a": 10.347, "b": 7.449, "c": 7.389}, "sites": [["Eu", "4a", 0, 0, 0], ["Eu", "4b", 0.25, 0.2285, 0.2588], ["Re", "4a", 0, 0, 0.5067], ["Re", "4b", 0.25, 0.7505, 0.2582], ["O", "4b", 0.25, 0.649, 0.5075], ["O", "8c", 0.1, 0.2296, 0.5071], ["O", "8c", 0.1174, 0.5642, 0.8003], ["O", "8c", 0.1183, 0.5718, 0.2051]], "relaxed_in": "r²SCAN", "starting_structure": "a calculated one from the Open Quantum Materials Database"}, "ground_state": {"method": "r²SCAN", "program": "our DFT code", "energy_above_hull_meV_per_atom": 61, "magnetic_order": "antiferromagnetic", "kind_of_order_is_decided_in_this_method": false}, "notes_on_the_results": {"notes": ["Within 1.5 eV of the Fermi level the density of states, per eV and atom and averaged over about 0.1 eV, is highest (2.29) at −0.60 eV. It stays above half of that from −0.88 to −0.33 eV. Unaveraged, it is under 0.002, as in a gap or a very light band, from about +0.43 to +0.93 eV.", "The remaining notes are on the crystal's structure and ground state.", "Another structure of this formula, one built by analogy in space group Fd-3m, lies 27 meV per atom below the crystal.", "Its Eu has a moment of about 6 μB, which marks it as trivalent, or nearly so. The real trivalent ion has no moment in its ground state, since its orbital moment, which is left out here, cancels its spin. r²SCAN also puts its one empty majority-spin 4f level at or just above the Fermi level, which closes any real gap or makes it far too narrow.", "The magnetic order is undecided, since the lowest states are too close to rank with confidence.", "Against the structure on which the magnetic orders were first compared, the lowest one's relaxation strains the crystal by up to 1.1% and shifts atoms by up to 0.09 Å.", "r²SCAN puts europium's filled 4f states too high, which often closes a gap. In that functional the crystal's electrons nearly fill whole bands, so the real one may well be a semiconductor."]}, "run_times": {"this_property": ["Our DFT code, r²SCAN single point with density of states (44 atoms, 100 k-points, 567-point k-mesh for the density of states, spin-polarised): 17 min on 16 vCPUs (Intel Xeon)."]}}